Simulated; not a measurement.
{"formula": "RbF", "space_group": "Fm-3m", "property": "electronic permittivity and Born charges", "method": {"name": "HSE06 perturbation theory, with the ions held, on the structure from r²SCAN", "program": "dft", "known_error": "In our tests of HSE06 on 19 crystals without moments, the electronic permittivity was typically 2% from the measured one, and at worst 35% too low."}, "notes": ["The indices and the reflectance, at normal incidence, hold well below the gap and above the vibrations, and the polarisability is by Clausius and Mossotti's relation.", "The structure's stability wasn't tested in HSE06.", "The remaining notes are on the crystal's structure and ground state.", "The gap of a halide in r²SCAN is typically 25 to 35% too narrow, by our tests."], "structure": {"cell": {"a": 5.635}, "sites": [["Rb", "4a", 0, 0, 0], ["F", "4b", 0.5, 0.5, 0.5]], "relaxed_in": "r²SCAN", "starting_structure": "a measured one from the Crystallography Open Database"}, "values": {"electronic_permittivity": 1.99, "refractive_index": 1.41, "principal_refractive_indices": [1.412, 1.412, 1.412], "birefringence": 0.0, "reflectance_below_the_gap": 0.029, "electronic_polarisability_Å3_per_formula_unit": 2.66, "electronic_permittivity_tensor": [[1.99, 0, 0], [0, 1.99, 0], [0, 0, 1.99]], "born_charges_e": [{"site": "Rb", "mean": 1.2}, {"site": "F", "mean": -1.2}]}, "measured": ["The measured electronic permittivity is 1.93 (quoted by Li, Journal of Physical and Chemical Reference Data, 1976).", "The measured refractive index is 1.398, for light of 589 nm, by the immersion method (quoted by Li, Journal of Physical and Chemical Reference Data, 1976).", "An index that is measured with visible or near-infrared light lies above its long-wavelength limit, and the more so the nearer the light is to the gap.", "Measured: electronic permittivity 1.96.", "Measured: electronic permittivity 1.9 (table mostly at 300 K).", "Measured: refractive index 1.396 (at 589 nm, 298 K).", "Measured: refractive index 1.398 (cubic, at 589 nm, 298 K)."], "ground_state": {"method": "r²SCAN", "program": "dft", "energy_above_hull_meV_per_atom": 0, "magnetic_order": "none"}, "run_times": {"this_property": ["HSE06 single point (2 atoms, 4×4×4 k-mesh): 4 s on 16 vCPUs (AMD EPYC).", "HSE06 DFPT permittivity and Born charges with their ground state (2 atoms, 4×4×4 k-mesh, further k-points of its own for the field's response): 14 s on 16 vCPUs (Intel Xeon).", "Together these used 4.8 vCPU-minutes."]}}